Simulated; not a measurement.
{"formula": "Rb2NaCeF8", "space_group": "I-4m2", "property": "refractive index and optical absorption", "method": {"name": "r²SCAN by independent particles, moved to HSE06's gap, without excitons, local fields, phonons or spin–orbit coupling", "program": "dft"}, "notes": ["Optical spectrum by independent particles, in the DFT code with r²SCAN, without excitons, local fields, phonons or spin–orbit coupling. Every transition is moved up by 0.32 eV, which makes the least direct gap 0.39 eV, as in HSE06. That is also its band gap.", "Coordinates of k are in the reciprocal axes of the conventional cell.", "The remaining notes are on the crystal's structure and ground state.", "r²SCAN leaves the 4f electron of trivalent Ce at the Fermi level, which can make an insulator a metal. A partly filled 4f shell has several states in r²SCAN, and a calculation can end in one that is up to 0.1 eV per atom above the lowest.", "By the formula's charges, its anions' p bands have holes, which r²SCAN tends to spread too far. A real crystal would probably trap those, on single anions or between two, and so have a wider gap.", "r²SCAN can choose the wrong magnetic order, or give one to a crystal that really has none."], "caution": "Some of these results are doubtful; see the notes after them.", "structure": {"cell": {"a": 6.168, "c": 11.199}, "sites": [["Rb", "2a", 0, 0, 0], ["Rb", "2c", 0, 0.5, 0.25], ["Na", "2b", 0, 0, 0.5], ["Ce", "2d", 0, 0.5, 0.75], ["F", "16j", 0.2011, 0.2741, 0.6343]], "relaxed_in": "r²SCAN", "starting_structure": "a calculated one from the Alexandria database"}, "values": {"refractive_index_at_589_nm": null, "onset_of_direct_absorption_at_1_per_μm_eV": null}, "ground_state": {"method": "r²SCAN", "program": "dft", "energy_above_hull_meV_per_atom": 98, "magnetic_order": "ferromagnetic", "kind_of_order_is_decided_in_this_method": false}, "notes_on_the_results": {"notes": ["The unshifted direct gap is under 0.15 eV. The dipoles grow as one over that gap, and a shift doesn't shrink them, so the absorption near the edge can be far too high. So none of the figures in these notes is given as a value.", "The transition across r²SCAN's least direct gap, at a point near k = (0.15, 0, 1), is forbidden or nearly so: its Kane energy 2|p|²/m is under 0.01 eV. No transition at that point up to 3.0 eV higher has a mean Kane energy of 1 eV. But absorption is strong just above that gap, from transitions at other k-points, so this one doesn't describe the edge, which is given no Kane energy.", "Averaged over polarisations, absorption reaches 1 per μm (10⁴ cm⁻¹) at 0.39 eV, which is at the band gap of 0.39 eV, and 10 per μm at 0.44 eV. At 589 nm (2.10 eV) it is 0.45 per μm.", "Up to 7 eV, the mean ε₂, smoothed by 0.1 eV, has 6 peaks, of which the lowest in energy and the most prominent are 18 at 0.5 eV, 0.84 at 2.6 eV, 1.5 at 3.9 eV and 1.2 at 5.2 eV.", "With the ions held, the mean permittivity is 10.03 in the static limit, for a long-wave index of 3.17 and a birefringence of 0.110. At 589 nm the mean refractive index is 1.37 (1.36 across c and 1.37 along c), with a birefringence of 0.010. That photon's energy lies above the direct gap, so the index there is the real part of a complex one, and can change fast with the wavelength. The mean index rises by 0.3158 from 656 to 486 nm, for an Abbe number of 1.2, which doesn't count, since the crystal absorbs at or near those wavelengths.", "Sunlight (AM1.5G) offers 67.1 mA/cm² above the band gap of 0.39 eV, of which a film 500 nm thick on a mirror, with no reflection at its front, absorbs 58.9. With only the radiative loss of a perfect absorber with that gap, the film's efficiency would be 7.8%.", "The shift exceeds the gap that it corrects, so the strength of the absorption near the edge is uncertain. In a magnet one shift for all transitions is crude, and those within an ion's own shell, which colour many such crystals, are missing. r²SCAN misplaces the f levels of Ce, so the transitions from or to them are unreliable."], "on_the_method": {"known_error": "Our tests don't cover a spectrum that fails its checks."}}, "run_times": {"this_property": ["HSE06 single point with band energies, 2 runs (12 atoms, 32 k-points, spin-polarised): 1.8 min (bands at 3 k-points) and 3.0 min (bands at 5 k-points) on 16 vCPUs (Intel Xeon).", "PBEsol+U single point (12 atoms, 16 k-points, spin-polarised): 9 s on 4 vCPUs (Intel Xeon).", "HSE06 single point (12 atoms, 32 k-points, spin-polarised): 35 s on 16 vCPUs (Intel Xeon).", "r²SCAN single point with independent-particle optics, 2 runs (12 atoms, 432 k-points, spin-polarised): 64 s (1 k-point for the optics, 27 empty bands) and 3.7 min (55 empty bands, k·p interpolation between the k-points) on 16 vCPUs (Intel Xeon).", "Together these used 2.7 vCPU-hours."]}}